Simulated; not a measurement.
{"formula": "Na3Cd2NpSe6", "space_group": "C2/m", "property": "Mössbauer parameters", "of": {"nucleus": "237Np"}, "method": {"name": "r²SCAN+rVV10", "program": "dft", "known_error": "In our tests its isomer shifts missed 6 measured ones by 6 mm/s on average, of a range of 92."}, "notes": ["The parameters are for atoms at rest. They are calculated with harder PAW data than usual. Velocities are for the γ ray of 59.54 keV. The coupling is eQVzz, for the ground level's tabulated quadrupole moment Q of +3886 mb (Stone, IAEA, INDC(NDS)-0833, 2021).", "The isomer shift is against NpAl₂, from the density at the nucleus by a straight line that is fitted to the measured shifts of 6 sites. So few sites, of which only one is in a metal, make the known error itself unsure. The one of Np(VI) was missed by 16 mm/s when it was left out of the fit. We haven't compared this nucleus's calculated couplings with measured ones.", "Spin–orbit coupling is left out, which can move the gradients at and beside Np. In our tests it moved some heavy elements' by next to nothing, and Bi's in Bi₂Se₃ by over half.", "The gradients are those of the magnetic state, whose order, uneven filling of the orbitals or slight distortion can give a site a gradient or an asymmetry that the structure's symmetry forbids.", "The remaining notes are on the crystal's structure and ground state.", "A partly filled 5f shell has several states in r²SCAN, and a calculation can end in one that is up to 0.1 eV per atom above the lowest, with another gap and another ranking of the magnetic orders.", "The ground state's moments on neptunium are the spins alone, without the orbital moments that spin–orbit coupling brings. The real moments on neptunium, and their order, may be quite different, or they may vanish.", "r²SCAN puts the filled 5f levels of neptunium too high and the empty ones too low, so the real gap may be much wider than r²SCAN's.", "r²SCAN+rVV10 can choose the wrong magnetic order, or give one to a crystal that really has none."], "values": {"sites": {"Np": {"isomer_shift_mm_per_s": -13, "quadrupole_coupling_mm_per_s": null}}}, "structure": {"cell": {"a": 6.928, "b": 12.014, "c": 7.327, "beta": 108.36}, "sites": [["Na", "2a", 0, 0, 0], ["Na", "4g", 0, 0.3308, 0], ["Cd", "4h", 0, 0.1667, 0.5], ["Np", "2d", 0, 0.5, 0.5], ["Se", "4i", 0.2516, 0, 0.7313], ["Se", "8j", 0.2406, 0.3369, 0.7321]], "relaxed_in": "r²SCAN+rVV10", "starting_structure": "a calculated one from the Alexandria database"}, "ground_state": {"method": "r²SCAN+rVV10", "program": "dft", "energy_above_hull_meV_per_atom": 52, "magnetic_order": "antiferromagnetic"}, "notes_on_the_results": {"notes": ["At Np the calculation gives a quadrupole coupling eQVzz of −2.30 mm/s, from Vzz = −1.17 at 45° to its shortest bond (to Se) and η = 0.79, with Vzz in 10²¹ V/m².", "No quadrupole coupling is given as a value, since the f shell may be partly filled, and this calculation can't be relied on for which of its orbitals are filled.", "No hyperfine field is given, since at Np it usually comes mostly from the 5f electrons' orbital moment, which needs spin–orbit coupling."]}, "run_times": {"this_property": ["r²SCAN+rVV10 single point with electric field gradients (24 atoms, 80 k-points, spin-polarised, 800 eV cutoff): 8.7 min on 16 vCPUs (Intel Xeon)."]}}